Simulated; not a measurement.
{"formula": "PrNiGe3", "space_group": "Cmmm", "property": "electric field gradients and quadrupole couplings", "method": {"name": "r²SCAN", "program": "our DFT code", "known_error": "In our tests on 74 crystals, 83 quadrupole couplings of various elements lay typically 10% from the measured ones, and within 25% four times in five, though small ones can be far off."}, "notes": ["The gradients are for atoms at rest. Vzz is the tensor's principal value of largest size. A coupling is the size of eQVzz/h, for the isotope's tabulated quadrupole moment Q (Stone, IAEA, INDC(NDS)-0833, 2021). A site's number counts its element's sites in the structure's order.", "The gradient at Ni is less sure than the known error says. In our repeats of gradients over 0.3 × 10²¹ V/m² that passed our other checks, our DFT code's and VASP's sizes differed by over a quarter at 17 of 48 sites of Ni and 12 of 44 of Ir, against 4% of all others.", "In our tests on five metals of lanthanides with 4f in the core, each relaxed in both codes, our DFT code's and VASP's gradients at atoms other than the lanthanide and Pt differed by up to a quarter, and small ones and their asymmetries by more.", "Any hyperfine field from the 4f moments of Pr is left out.", "The remaining notes are on the crystal's structure and ground state.", "Pr is calculated as trivalent, with its 4f electrons held in the core, so their moment and levels are left out. Its PAW file is pslibrary's, regenerated with an added f projector that was set by agreement with VASP."], "caution": "Some of these results are doubtful; see the notes after them.", "structure": {"cell": {"a": 4.147, "b": 21.775, "c": 4.191}, "sites": [["Pr", "4i", 0, 0.1682, 0], ["Ni", "4j", 0, 0.3923, 0.5], ["Ge", "4i", 0, 0.4435, 0], ["Ge", "4j", 0, 0.0566, 0.5], ["Ge", "4j", 0, 0.2843, 0.5]], "relaxed_in": "r²SCAN", "starting_structure": "a calculated one from the Materials Project"}, "values": {"sites": {"Pr": {"Vzz_1e21_V_per_m2": null}, "Ni": {"Vzz_1e21_V_per_m2": -4.11, "asymmetry": 0.06, "isotope": "61Ni", "quadrupole_coupling_size_MHz": 16.1, "highest_NQR_line_MHz": 8.06}, "Ge1": {"Vzz_1e21_V_per_m2": 11.1, "asymmetry": 0.49, "Vzz_axis": "along a", "isotope": "73Ge", "quadrupole_coupling_size_MHz": 52.6, "highest_NQR_line_MHz": 8.59}, "Ge2": {"Vzz_1e21_V_per_m2": 12.8, "asymmetry": 0.29, "Vzz_axis": "along c", "isotope": "73Ge", "quadrupole_coupling_size_MHz": 60.5, "highest_NQR_line_MHz": 10.0}, "Ge3": {"Vzz_1e21_V_per_m2": 8.62, "asymmetry": 0.25, "Vzz_axis": "along a", "isotope": "73Ge", "quadrupole_coupling_size_MHz": 40.9, "highest_NQR_line_MHz": 6.78}}}, "ground_state": {"method": "r²SCAN", "program": "our DFT code", "energy_above_hull_meV_per_atom": 7, "magnetic_order_without_4f_moments": "none"}, "notes_on_the_results": {"notes": ["In 10²¹ V/m², Vzz comes out as −2.32 (asymmetry 0.24) at Pr. That isn't given as a value, since the 4f electrons are frozen as a round shell, which leaves out their own gradient.", "By Löwdin's projections, Ge1's p orbital along the axis of Vzz holds 0.83 electrons, and the two across it 0.97 each on average; Ge2's p orbital along the axis of Vzz holds 0.81 electrons, and the two across it 0.97 each on average; Ge3's p orbital along the axis of Vzz holds 0.86 electrons, and the two across it 1.06 each on average. These counts move charge from anions to cations, so they compare only between sites with like neighbours, and to about 0.03 electron. In our tests an imbalance of under 0.2 electron followed the gradient poorly.", "At Ni, a coarser mesh of k-points may change the gradient by up to a quarter, or by 0.04 × 10²¹ V/m² where it is small.", "The remaining notes are on the crystal's structure and ground state.", "Learned potentials relaxed some other structures of this formula and put them higher, and DFT didn't calculate them, so one may still be lower."]}, "run_times": {"this_property": ["Our DFT code, r²SCAN single point with electric field gradients, 2 runs (10 atoms): 32 s (1,125 k-points) and 40 s (2,080 k-points) on 16 vCPUs (AMD EPYC).", "Our DFT code, r²SCAN single point (10 atoms, 480 k-points): 75 s on 4 vCPUs (AMD EPYC).", "Together these used 24 vCPU-minutes."]}}